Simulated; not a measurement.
{"material": "amorphous InGaZnO₄", "defect": "P in place of Ga", "method": "These results are calculated by density functional theory, in the hybrid HSE06 unless a key names another functional. The film is modelled by 6 periodic cells, with no surface, which were chosen from 8 for a low energy and a wide gap. First the learned potential PET-MAD-S 1.6 quenched them from the melt at about 60 K/ps, with springs to keep hot anions from pairing. r²SCAN then aged each by keeping whichever of over 100 local disturbances lowered it, and r²SCAN+rVV10 relaxed it to zero stress. Plain r²SCAN then relaxed its atoms once more. Each site is a random Ga atom of a cell. The film only relaxes about the defect, and isn't melted or annealed with it, so an impurity that was there during growth may be bonded otherwise. Our plane-wave PAW DFT code relaxed each charge at fixed volume and spin, first in r²SCAN (500 eV) from distorted starts and from the neighbouring charges' structures, and then in HSE06 (450 eV) from the best of those, at the k-point (¼, ¼, ¼), with Γ too for the band edges. Spin–orbit coupling and zero-point motion are left out. Charged cells have Kumagai and Oba's correction, and vertical levels that of Gake et al., both in our own code, with the film's dielectric constants from perturbation theory in r²SCAN, at Γ in one to three of its cells. A carrier that is trapped away from the defect gets a point charge of its own, even in a neutral cell. Where such a neutral has one pair and no spin, the defect's point charge is shifted by the dipole of the ions' moves. With a distant carrier the correction is rough, and can be off by more than the error stated below.", "known_error": "In our tests, mostly on vacancies, H and main-group guests in oxides and nitrides, a site's thermodynamic level in HSE06 moved by 0.05 eV in VASP at the same structures (root mean square), by 0.2 in a cell four times as large, and by 0.2 with 60% more starts, which moved a mean of six sites by 0.1. Most hardly moved, and a few by 1 eV or more. Those starts moved HSE06's vertical levels by 0.4 eV, and formation energies in both HSE06 and r²SCAN by 0.2, apart from two sites in Si₃N₄. Where we compared them, HSE06's gaps of such cells lay from about 1.5 eV under measured ones (SiO₂ and AlN) to about 1 over (Nb₂O₅), so whether a level near an edge is in a real film's gap isn't settled.", "check_against_measurements": "In HSE06, eleven vertical levels in amorphous oxides were 0.9 eV from measured absorption, photoemission and detrapping energies (root mean square), which misses our bar of 0.6, though an absorption also has the attraction that these leave out. The error in a change was 1.2 eV, against 2.1 for predicting none. HSE06's thermodynamic levels in two silicate glasses failed against redox potentials in melts: under 80% of pairs were in order, and changes were worse than predicting none. A melt compensates each charge and these cells don't, and the errors follow the defect's charge, by about 1 eV for each unit.", "definitions": "A level is the Fermi level at which two relaxed charges are equal in energy, whatever barrier lies between them. A vertical level keeps the atoms of its first charge, and has no attraction between electron and hole. Each method's edges are its own highest filled and lowest empty levels of the same cell with nothing added. They can be tail states, and they and the film's own traps can lie on the miscoordinated atoms that a fast quench leaves. U is the level at which a charge gains an electron less that at which it loses one. It is given only at sites where every carrier is on or beside the defect, and the spin on the P changes in both steps with no bond between anions made or broken, so its mean needn't be the difference of the mean levels. A carrier counts as spread if under about half of it lies in a sphere of 15 atoms' volume. So small a cell can't hold a shallow, hydrogen-like state. A state with no unpaired electron is spin-restricted. Each method has its own state of each charge, which is the lowest that it found before any correction, except that one with a spread carrier has to be 0.7 eV lower to count, and one with a carrier trapped elsewhere 0.5 eV. Charges that weren't tried can be lower, as the film itself can trap further carriers. A bond is any contact within 0.45 Å of the covalent radii's sum that no third atom bridges at over 80°. But two cations, or two anions, that have two N or O neighbours in common count as bonded only if they share a filled orbital near the gap. Formation energies have the Fermi level at the method's own valence edge, and exchange atoms with black P and α-Ga. They leave out what the glass itself gained, where undoing the defect shows a gain. If the P held all the change, its formal valence would be the charge plus 3.", "charges_tried": ["+2", "+1", "0", "−1"], "sites": 6, "levels": [{"charges": "+2/+1", "above_valence_edge_in_hse06_ev": {"mean": 3.01, "standard_deviation": 0.21, "sites": 2}, "below_conduction_edge_in_hse06_ev": {"mean": -0.27, "standard_deviation": 0.15, "sites": 2}, "above_valence_edge_by_site_in_hse06_ev": [null, null, 2.86, 3.16, null, null], "above_valence_edge_in_r2scan_ev": {"mean": 1.87, "sites": 1}, "notes_on_hse06": ["At 4 of the 6 sites there is no value, as a carrier is spread over the cell at charge +1.", "At 2 of the 6 sites it lies above the conduction edge, so charge +1 is at best metastable.", "At 2 of the 6 sites a carrier lies mainly on the film's atoms beyond the defect's first neighbours at charge +1, in a trap that the film has anyway or that the defect made."]}, {"charges": "+1/0", "above_valence_edge_in_hse06_ev": {"mean": 2.88, "standard_deviation": 0.23, "sites": 2}, "below_conduction_edge_in_hse06_ev": {"mean": -0.14, "standard_deviation": 0.17, "sites": 2}, "above_valence_edge_by_site_in_hse06_ev": [null, null, 2.72, 3.04, null, null], "above_valence_edge_in_r2scan_ev": {"mean": 1.85, "sites": 1}, "notes_on_hse06": ["At 3 of the 6 sites there is no value, as a carrier is spread over the cell at charge +1 and 0.", "At 2 of the 6 sites it lies above the conduction edge, so charge 0 is at best metastable.", "At 2 of the 6 sites a carrier lies mainly on the film's atoms beyond the defect's first neighbours at charge +1 and 0, in a trap that the film has anyway or that the defect made.", "At 1 of the 6 sites there is no value, as a carrier is spread over the cell at charge +1."]}, {"charges": "0/−1", "above_valence_edge_in_hse06_ev": null, "below_conduction_edge_in_hse06_ev": null, "above_valence_edge_by_site_in_hse06_ev": [null, null, null, null, null, null], "notes_on_hse06": ["At 3 of the 6 sites there is no value, as a carrier is spread over the cell at charge 0 and −1.", "At 3 of the 6 sites there is no value, as a carrier is spread over the cell at charge −1."]}, {"charges": "+2/0", "above_valence_edge_in_hse06_ev": {"mean": 3.03, "standard_deviation": 0.22, "sites": 3}, "below_conduction_edge_in_hse06_ev": {"mean": -0.28, "standard_deviation": 0.18, "sites": 3}, "above_valence_edge_by_site_in_hse06_ev": [null, null, 2.79, 3.1, null, 3.21], "above_valence_edge_in_r2scan_ev": {"mean": 2.09, "standard_deviation": 0.2, "sites": 3}, "notes_on_hse06": ["At 3 of the 6 sites there is no value, as a carrier is spread over the cell at charge 0.", "At 3 of the 6 sites it lies above the conduction edge, so charge 0 is at best metastable.", "At 3 of the 6 sites a carrier lies mainly on the film's atoms beyond the defect's first neighbours at charge 0, in a trap that the film has anyway or that the defect made."]}], "states_in_hse06": [{"charge": "+2", "sites_where_it_is_the_lowest_of_the_charges_tried_somewhere_in_the_gap": 6, "sites_by_unpaired_electrons": {"0": 6}, "bonds_of_the_added_P": {"O": {"mean_number": 4.0, "mean_length_angstrom": 1.55}}, "formation_energy_in_r2scan_ev": {"mean": -3.81, "standard_deviation": 0.65, "sites": 6}}, {"charge": "+1", "sites_by_where_its_carriers_lie": {"some spread over the cell": 4, "some trapped elsewhere in the film": 2}, "sites_where_it_is_the_lowest_of_the_charges_tried_somewhere_in_the_gap": 0, "sites_by_unpaired_electrons": {"1": 2}, "sites_by_element_with_most_spin": {"In": 2}, "spin_on_the_added_P_where_the_state_has_unpaired_electrons": {"mean": 0.0, "standard_deviation": 0.0, "sites": 2}, "bonds_of_the_added_P": {"O": {"mean_number": 4.0, "mean_length_angstrom": 1.54}}, "formation_energy_in_r2scan_ev": {"mean": -1.63, "sites": 1}}, {"charge": "0", "sites_by_where_its_carriers_lie": {"some spread over the cell": 3, "some trapped elsewhere in the film": 3}, "sites_where_it_is_the_lowest_of_the_charges_tried_somewhere_in_the_gap": 0, "sites_by_unpaired_electrons": {"0": 3}, "bonds_of_the_added_P": {"O": {"mean_number": 4.0, "mean_length_angstrom": 1.54}}, "formation_energy_in_r2scan_ev": {"mean": 0.0, "standard_deviation": 0.43, "sites": 3}}, {"charge": "−1", "sites_by_where_its_carriers_lie": {"some spread over the cell": 6}, "sites_where_it_is_the_lowest_of_the_charges_tried_somewhere_in_the_gap": 0}], "film": {"cells": 6, "atoms_in_a_cell": {"Ga": 15, "In": 15, "O": 60, "Zn": 15}, "atoms_of_all_its_cells_by_number_of_bonds_in_r2scan": {"Ga": {"4": 48, "5": 37, "6": 5}, "In": {"5": 43, "6": 47}, "O": {"2": 1, "3": 147, "4": 210, "5": 2}, "Zn": {"3": 1, "4": 60, "5": 28, "6": 1}}, "density_in_r2scan_rvv10_g_per_cm3": 6.09, "static_dielectric_constant_in_r2scan": 12.78, "electronic_dielectric_constant_in_r2scan": 4.14, "gap_in_hse06_ev": 2.69, "gap_in_r2scan_ev": 1.5, "cells_found_to_trap_one_hole_stably_with_nothing_added_in_hse06": "6 of 6", "level_of_that_hole_above_valence_edge_in_hse06_ev": {"mean": 0.62, "standard_deviation": 0.11, "sites": 6}, "cells_found_to_trap_one_electron_stably_with_nothing_added_in_hse06": "0 of 6"}, "run_times": ["a batch of r²SCAN relaxations in our DFT code, 108 runs (105 atoms): 16 to 2,126 s each on 16 vCPUs (AMD EPYC, Intel Xeon).", "a batch of r²SCAN single points in our DFT code, 6 runs (105 atoms): 10 to 14 s each on 16 vCPUs (AMD EPYC).", "a batch of HSE06 relaxations in our DFT code, 40 runs (105 atoms): 92 to 1,058 s each on 16 vCPUs (AMD EPYC).", "a batch of HSE06 single points in our DFT code, 6 runs (105 atoms): 35 to 43 s each on 16 vCPUs (AMD EPYC)."]}